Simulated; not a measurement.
{"formula": "MnGa2Se2S2", "space_group": "C2", "property": "orbital make-up of the electronic states", "method": {"name": "r²SCAN, with Löwdin's projections of the states", "program": "our DFT code", "known_error": "In our tests on 61 crystals, our DFT code and VASP agreed within 0.05 eV on a centre and 1 point on a share nine times in ten, but another choice of orbitals often changes a share by 10 to 60% of itself, and typically moves a centre by 0.1 eV, or by 0.3 for an early metal's d and 0.7 for a metal's p."}, "notes": ["Our DFT code projects the states on free atoms' orbitals, made orthogonal by Löwdin's method, and our own script averages over energy, so counts and shares are approximate.", "A shell's centre is the mean energy of the middle 80% of its filled states, over all its element's atoms, and its marks are the means around their 10% and 90% points. Its count includes its share of the bonds, so a formally empty shell has one too.", "The shares of the highest filled and the lowest empty state are means over any states that are degenerate with them. Those within 0.3 eV can differ, since a flatter band nearby can outweigh that state.", "The rest of the states lies in shells that aren't named, such as most elements' outer s, or in no orbital, as between the atoms. Most metals' empty p shells aren't projected on, so their neighbours' counts and shares take in part of that weight.", "These states are calculated without spin–orbit coupling, which would split Se 4p.", "The remaining notes are on the crystal's structure and ground state.", "r²SCAN can choose the wrong magnetic order, or give one to a crystal that really has none."], "caution": "The crystal's structure or ground state is in some doubt; see the notes after the results.", "values": {"filled_shells": {"Mn 3d": {"electrons_per_atom": 5.3, "centre_eV": -2.45, "lower_mark_eV": -3.7, "upper_mark_eV": -0.7}, "Ga 4s": {"electrons_per_atom": 1.0, "centre_eV": -7.37, "lower_mark_eV": -13.3, "upper_mark_eV": -4.3}, "Ga 4p": {"electrons_per_atom": 1.7, "centre_eV": null, "lower_mark_eV": null, "upper_mark_eV": -1.7}, "Se 4p": {"electrons_per_atom": 4.6, "centre_eV": -2.21, "lower_mark_eV": -5.0, "upper_mark_eV": -0.5}, "S 3p": {"electrons_per_atom": 4.7, "centre_eV": -2.64, "lower_mark_eV": -5.5, "upper_mark_eV": -0.7}}, "shares_within_0.3_eV_of_the_valence_band_top_percent": {"Se 4p": 45, "S 3p": 31, "Mn 3d": 19, "Ga 4p": 2, "the rest": 3}, "shares_within_0.3_eV_of_the_conduction_band_bottom_percent": {"Mn 3d": 59, "Ga 4s": 14, "Se 4p": 6, "S 3p": 5, "Ga 4p": 5, "the rest": 11}, "shares_of_the_highest_filled_state_percent": {"Se 4p": 39, "S 3p": 38, "Mn 3d": 17, "Ga 4p": 3, "the rest": 3}, "shares_of_the_lowest_empty_state_percent": {"Mn 3d": 26, "Ga 4s": 26, "Se 4p": 9, "S 3p": 6, "the rest": 33}}, "structure": {"cell": {"a": 7.829, "b": 10.535, "c": 5.525, "beta": 133.8}, "sites": [["Mn", "2a", 0, 0, 0], ["Ga", "2a", 0, 0.5078, 0], ["Ga", "2b", 0, 0.2632, 0.5], ["Se", "4c", 0.232, 0.6437, 0.4867], ["S", "4c", 0.2311, 0.3793, 0.9875]], "relaxed_in": "r²SCAN", "starting_structure": "a calculated one from the Open Quantum Materials Database"}, "ground_state": {"method": "r²SCAN", "program": "our DFT code", "energy_above_hull_meV_per_atom": 4, "magnetic_order": "antiferromagnetic"}, "notes_on_the_results": {"notes": ["Part of Ga 4p lies far down, among the s bands, which pull its lower mark down to −12.7 eV, and can pull its centre too, which comes out at −5.80 eV, so neither is given as a value.", "Energies are from the valence-band top, and states are counted down to −12 eV, or −17 for Ga 4s, Ga 4p, Se 4p and S 3p. A shell may have gaps between its marks, so its centre is a mean and needn't be a level. Weight in a distant band can pull a mark far out, and the centre too.", "The remaining notes are on the crystal's structure and ground state.", "Without a U, the gap in r²SCAN of a compound with moments on an open d shell can be several times too narrow."]}, "run_times": {"this_property": ["Our DFT code, r²SCAN single point with density of states (14 atoms, 75 k-points, 720-point k-mesh for the density of states, spin-polarised): 4.5 min on 16 vCPUs (AMD EPYC)."]}}